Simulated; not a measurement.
{"formula": "Tb6NiBr10", "space_group": "P-1", "property": "orbital make-up of the electronic states", "method": {"name": "r²SCAN+rVV10, with Löwdin's projections of the states", "program": "our DFT code", "known_error": "In our tests on 61 crystals, our DFT code and VASP agreed within 0.05 eV on a centre and 1 point on a share nine times in ten, but another choice of orbitals often changes a share by 10 to 60% of itself, and typically moves a centre by 0.1 eV, or by 0.3 for an early metal's d and 0.7 for a metal's p."}, "notes": ["Our DFT code projects the states on free atoms' orbitals, made orthogonal by Löwdin's method, and our own script averages over energy, so counts and shares are approximate.", "A shell's centre is the mean energy of the middle 80% of its filled states, over all its element's atoms, and its marks are the means around their 10% and 90% points. Its count includes its share of the bonds, so a formally empty shell has one too.", "Energies are from the valence-band top, and states are counted down to −12 eV, or −17 for Tb 5d and Br 4p. A shell may have gaps between its marks, so its centre is a mean and needn't be a level. Weight in a distant band can pull a mark far out, and the centre too.", "The shares of the highest filled and the lowest empty state are means over any states that are degenerate with them. Those within 0.3 eV can differ, since a flatter band nearby can outweigh that state.", "The rest of the states lies in shells that aren't named, such as most elements' outer s, or in no orbital, as between the atoms. Most metals' empty p shells aren't projected on, so their neighbours' counts and shares take in part of that weight.", "The d shell of Tb is wide enough to take in part of the neighbours' states, so its weight in the filled states can be too high.", "These states are calculated without spin–orbit coupling, which would split Br 4p.", "The remaining notes are on the crystal's structure and ground state.", "Tb is calculated as trivalent, with its 4f electrons held in the core, so their moment and levels are left out. Its PAW file is pslibrary's, regenerated with an added f projector that was set by agreement with VASP."], "caution": "The crystal's structure or ground state is in some doubt; see the notes after the results.", "values": {"filled_shells": {"Tb 5d": {"electrons_per_atom": 1.9, "centre_eV": -2.97, "lower_mark_eV": -6.8, "upper_mark_eV": -0.2}, "Ni 3d": {"electrons_per_atom": 8.6, "centre_eV": -2.49, "lower_mark_eV": -2.6, "upper_mark_eV": -2.4}, "Br 4p": {"electrons_per_atom": 5.4, "centre_eV": -4.97, "lower_mark_eV": -6.2, "upper_mark_eV": -3.9}}, "shares_within_0.3_eV_of_the_valence_band_top_percent": {"Tb 5d": 71, "Br 4p": 9, "the rest": 19}, "shares_within_0.3_eV_of_the_conduction_band_bottom_percent": {"Tb 5d": 75, "Ni 3d": 16, "Br 4p": 4, "the rest": 5}, "shares_of_the_highest_filled_state_percent": {"Tb 5d": 68, "Br 4p": 11, "the rest": 21}, "shares_of_the_lowest_empty_state_percent": {"Tb 5d": 74, "Ni 3d": 19, "Br 4p": 3, "the rest": 5}}, "structure": {"cell": {"a": 7.196, "b": 8.998, "c": 8.997, "alpha": 108.64, "beta": 97.29, "gamma": 106.09}, "sites": [["Tb", "2i", 0.0248, 0.6997, 0.9051], ["Tb", "2i", 0.1212, 0.0412, 0.7513], ["Tb", "2i", 0.3643, 0.1383, 0.1795], ["Ni", "1a", 0, 0, 0], ["Br", "2i", 0.0888, 0.3703, 0.8192], ["Br", "2i", 0.2033, 0.7304, 0.6392], ["Br", "2i", 0.2676, 0.0856, 0.4646], ["Br", "2i", 0.3705, 0.4686, 0.2772], ["Br", "2i", 0.4492, 0.8168, 0.0885]], "relaxed_in": "r²SCAN+rVV10", "starting_structure": "a calculated one from the Materials Project"}, "ground_state": {"method": "r²SCAN+rVV10", "program": "our DFT code", "energy_above_hull_meV_per_atom": 0, "magnetic_order_without_4f_moments": "none"}, "notes_on_the_results": {"notes": ["The remaining notes are on the crystal's structure and ground state.", "At its size, the gap in r²SCAN+rVV10 is typically 20 to 40% too narrow, by our tests, and can be under half the real one."]}, "run_times": {"this_property": ["Our DFT code, r²SCAN+rVV10 single point with density of states (17 atoms, 80 k-points, 441-point k-mesh for the density of states): 1.8 min on 16 vCPUs (AMD EPYC)."]}}